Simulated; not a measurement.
{"formula": "LaAgTeSe", "space_group": "P2_1/c", "property": "dielectric response", "method": {"name": "r²SCAN perturbation theory for the field, and r²SCAN+rVV10 finite displacements for the vibrations, at 0 K", "program": "dft"}, "notes": ["In our tests on crystals that have gaps under 1.5 eV and no Pb or Bi, the electronic permittivity was up to 40% off.", "The indices and the reflectance, at normal incidence, hold well below the gap and above the vibrations, and the polarisability is by Clausius and Mossotti's relation. A single permittivity is a mean over directions, and the single index and the reflectance follow from the mean electronic permittivity. The principal indices are listed lowest first, and the birefringence is their spread.", "Tensors have x along a and y in the plane of a and b, and a Born tensor is that of the atom at its site's listed position, with a row for each direction of the field.", "The listed frequencies are harmonic, at Γ and transverse, with each degenerate set given once. Stability away from Γ wasn't calculated.", "The values leave out spin–orbit coupling.", "The remaining notes are on the crystal's structure and ground state.", "r²SCAN+rVV10 puts Cu's and Ag's filled d levels too high, so such a compound's gap is typically 0.6 to 1.1 eV too narrow, and can close.", "With spin–orbit coupling a gap in r²SCAN+rVV10 is usually too narrow, so it needn't be nearer the real one than the gap without."], "caution": "Some of these results are doubtful; see the notes after them.", "structure": {"cell": {"a": 6.791, "b": 7.99, "c": 7.862, "beta": 95.3}, "sites": [["Ag", "4e", 0.0506, 0.1728, 0.0324], ["La", "4e", 0.3396, 0.5331, 0.2164], ["Te", "4e", 0.1354, 0.5909, 0.7872], ["Se", "4e", 0.4269, 0.2273, 0.9965]], "relaxed_in": "r²SCAN+rVV10", "starting_structure": "a guess, made by putting other elements into another crystal's structure, and relaxing or resizing it with learned potentials"}, "values": {"static_permittivity": 21.8, "electronic_permittivity": 10.4, "ionic_permittivity": 11.4, "refractive_index": 3.23, "principal_refractive_indices": [3.123, 3.203, 3.346], "birefringence": 0.223, "reflectance_below_the_gap": 0.277, "electronic_polarisability_Å3_per_formula_unit": 19.2, "static_permittivity_tensor": [[21.3, 0, 1.0], [0, 20.8, 0], [1.0, 0, 23.4]], "electronic_permittivity_tensor": [[9.97, 0, 0.52], [0, 10.3, 0], [0.52, 0, 11.0]], "born_charges_e": [{"site": "Ag", "mean": 0.88, "tensor": [[0.72, -0.13, 0.1], [-0.07, 0.83, -0.22], [0.04, -0.14, 1.07]]}, {"site": "La", "mean": 4.54, "tensor": [[4.35, -0.01, 0.01], [-0.01, 4.67, -0.04], [0.13, -0.28, 4.59]]}, {"site": "Te", "mean": -2.54, "tensor": [[-2.63, -0.37, -0.34], [-0.21, -2.23, 0.02], [-0.07, 0.15, -2.74]]}, {"site": "Se", "mean": -2.88, "tensor": [[-2.44, -0.17, 0.23], [-0.19, -3.27, -0.25], [-0.1, -0.21, -2.92]]}], "infrared_active_frequencies_cm-1": [44, 52, 57, 63, 67, 76, 84, 85, 90, 97, 119, 126, 131, 137, 138, 141, 144, 151, 163, 174, 175], "permittivity_that_each_adds": [0.13, 0.62, 1.07, 0.25, 0.0, 0.06, 0.76, 0.09, 0.66, 2.28, 0.42, 0.78, 0.43, 1.12, 0.01, 1.6, 0.69, 0.07, 0.05, 0.03, 0.32], "other_optical_frequencies_cm-1": [48, 56, 58, 62, 74, 76, 76, 81, 81, 87, 99, 102, 107, 119, 123, 126, 140, 144, 148, 154, 155, 163, 173, 174], "highest_polar_longitudinal_frequency_cm-1": 189}, "ground_state": {"method": "r²SCAN+rVV10", "program": "dft", "energy_above_hull_meV_per_atom": 0, "magnetic_order": "none"}, "notes_on_the_results": {"notes": ["The least direct gap is only 0.90 eV in r²SCAN+rVV10, whose gaps are usually too narrow, so the electronic permittivity and the figures that grow with it may be too large. In our tests r²SCAN's ε∞ was 7% above measurement in GaAs, but 29% in Cu₂O, whose band edge has d states.", "Of the 11.4 that the ions add to the mean permittivity, 2.28 comes from the vibration at 97 cm⁻¹ (kinetic energy 54% Te and 36% La), 1.60 from that at 141 cm⁻¹ (53% Se, 26% La and 13% Te) and 1.12 from that at 137 cm⁻¹ (29% Ag, 29% Se, 25% Te and 17% La). The lowest vibration that adds 0.1 or more is at 44 cm⁻¹ (59% Ag and 27% Te), and adds 0.13. The polar vibrations' mean frequency, weighted by what each adds and taken over inverse squares, is 89 cm⁻¹.", "The lowest optical vibration's kinetic energy is 59% Ag and 27% Te, and the highest one's 74% Se and 16% Ag.", "The structure's symmetry forbids piezoelectricity."], "on_the_method": {"known_error": "In our tests against measurements, in r²SCAN, electronic permittivities over 5, in transition metals' compounds, were typically 16% too high (12 crystals), and static ones from 20 to 40 were 16% off (20, mostly measured at room temperature)."}}, "run_times": {"this_property": ["r²SCAN+rVV10 finite-difference Γ-point phonons with their ground state (16 atoms, 60 k-points): 6.1 min on 16 vCPUs (Intel Xeon).", "r²SCAN DFPT permittivity and Born charges with their ground state (16 atoms, 60 k-points, 252-point k-mesh for the density and further k-points of its own for the field's response): 8.3 min on 16 vCPUs (Intel Xeon).", "Together these used 3.9 vCPU-hours."]}}